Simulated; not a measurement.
{"formula": "Cs2Ca(SeO3)2", "space_group": "R-3m", "property": "relaxed structure and formation energy", "method": {"name": "r²SCAN", "program": "dft", "known_error": "On oxides and halides in our tests, it missed measured formation enthalpies by 0.07 eV per atom and volumes by 1% on average. Its competing phases and elements may have used any of our builds. Put on one zero, their energies agreed within 0.13 meV per atom in nine of ten, but about one magnetic run in fifty ended in another state."}, "notes": ["A learned potential took the relaxation's first steps, and DFT finished it. No distortion of lower symmetry was looked for, except any that an order of spins or orbitals brings, so the crystal may be unstable against one.", "The hull is built from a list of measured and predicted phases of these elements, in the same method. Most of those were relaxed by a learned potential and then loosely by DFT, which in a few left the potential's cell as it was.", "The formation energy is relative to bcc Cs, fcc Ca, trigonal Se and O₂ molecules.", "Our list of phases has no other structure of this formula, so none was compared.", "The gap in r²SCAN is typically 20 to 30% too narrow, by our tests."], "structure": {"cell": {"a": 5.919, "c": 20.984}, "sites": [["Cs", "6c", 0, 0, 0.1994], ["Ca", "3a", 0, 0, 0], ["Se", "6c", 0, 0, 0.3707], ["O", "18h", 0.1512, 0.8488, 0.5959]], "relaxed_in": "r²SCAN", "before_relaxation": {"source": "a calculated one, made by putting other elements into a structure from the Materials Project or the Crystallography Open Database and relaxing it with the learned potential PET-OMat", "space_group": "R-3m", "cell": {"a": 6.012, "c": 21.361}, "sites": [["Cs", "6c", 0, 0, 0.2006], ["Ca", "3a", 0, 0, 0], ["Se", "6c", 0, 0, 0.3707], ["O", "18h", 0.1518, 0.8482, 0.5963]]}}, "values": {"formation_energy_eV_per_atom": -1.811, "energy_above_hull_meV_per_atom": 0, "cohesive_energy_eV_per_atom": 4.13, "band_gap_eV": 4.94, "gap_is_direct": false, "least_direct_gap_eV": 5.03, "density_g_per_cm3": 4.38, "volume_Å3_per_atom": 19.29, "magnetic_order": "none", "dimensions_of_bonding": 3, "is_polar": false, "nearest_neighbours_Å": {"Se–O": 1.7, "Ca–O": 2.39, "Cs–O": 3.25}, "neighbours": {"Cs": "9 O (6 at 3.25 and 3 at 3.28 Å) and 1 Se at 3.60 Å [3 more Se at 3.97 Å]", "Ca": "6 O at 2.39 Å [CaO₆ octahedron, angles 85 to 95°]", "Se": "3 O at 1.70 Å and 1 Cs at 3.60 Å", "O": "1 Se at 1.70 Å, 1 Ca at 2.39 Å and 3 Cs (2 at 3.25 and 1 at 3.28 Å)"}, "shortest_distances_of_other_pairs_Å": {"Cs–Cs": 3.68}, "lowest_mixture_of_other_formulas": [{"formula": "Cs2SeO3", "space_group": "Pnma", "share_of_atoms": 0.545, "formation_energy_eV_per_atom": -1.587, "structure_is_by_analogy": true}, {"formula": "CaSeO3", "space_group": "P2_1/c", "share_of_atoms": 0.455, "formation_energy_eV_per_atom": -2.038, "structure_is_from": "the Materials Project"}], "energy_above_that_mixture_meV_per_atom": -19}, "notes_on_the_results": {"notes": ["Through its 6 O, Ca shares corners with 6 Se. Through its 3 O, Se shares corners with 3 Ca. That count leaves out Cs.", "The relaxed crystal is itself among the listed phases, one built by analogy with a form of Cs₂CdSe₂O₆.", "No moments survive from a start with parallel spins.", "The band gap is indirect, from a point near k = (0.14, 0.14, 1.5) to a point near k = (0.29, 0.29, 0). The least direct gap lies at a point near k = (0.28, 0.34, 0.92). Here k is in the reciprocal axes of the conventional cell."]}, "run_times": {"relaxation_and_ground_state": ["The learned potential PET-MAD, first guess at the structure, which DFT may not use (11 atoms): 15 s on 4 vCPUs (AMD EPYC).", "r²SCAN single point, 2 runs (11 atoms): 9 s (50 k-points, spin-polarised) and 12 s (196 k-points) on 4 vCPUs (Intel Xeon).", "r²SCAN relaxation (11 atoms, 50 k-points, 6 steps): 14 s on 4 vCPUs (Intel Xeon).", "r²SCAN single point with band energies, 3 runs (11 atoms, 50 k-points): from 8 s (bands at 15 k-points) to 16 s (bands at 50 k-points) on 4 vCPUs (Intel Xeon), summing to 35 s.", "Together these used 5.7 vCPU-minutes."]}}